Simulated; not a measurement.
{"material": "MgS/Ge on Ge(110)", "family": "junctions between semiconductors of different families", "design": {"substrate": "Ge", "face": "110", "first": "MgS", "second": "Ge"}, "junction": "MgS/Ge on Ge(110)", "substrate": "Ge", "face": "110", "method": "VASP. Each layer is strained to the substrate's lattice and relaxed in r²SCAN+rVV10. Its band edges are HSE06's, plus the shift that spin–orbit coupling gives the valence edge in r²SCAN. A superlattice of the two, relaxed in r²SCAN, lines them up. An alloy's conduction edge is the centre of its lowest unfolded valley.", "check_against_measurements": {"summary": "Against 14 measured junctions between families, the barrier for holes missed by 0.38 eV on average and by up to 0.75. Ten have germanium or its tin alloy as one side, six of them from one laboratory, and all ten steps came out too large in size. Only two join a III–V to a II–VI, and both came out about 0.2 eV too small. The other two, with silicon and copper chloride, came out 0.6 eV too small, and silicon-rich layers were left out of these rules after that was seen. Ten were measured on (001), where the offset depends on the interface's make-up, and all were calculated on (110). Barriers for electrons missed by 0.34 on average, their changes were no better than predicting none, and the gaps weren't scored.", "properties": {"barrier for holes": {"bar": "missed, with values 0.38 eV off on average against a bar of 0.34, though its error in a change is 0.17 where predicting no change has 0.49", "least_change_taken_as_resolved": "0.65 eV"}}, "failed": {"barrier for electrons": "an error in a change of 0.34 eV, against a bar of 0.17 and 0.33 for predicting no change"}}, "limits": "The atoms are at rest and the interfaces abrupt. Each layer is taken as coherent and uniform, whether or not it could be grown so. This method's gaps are mostly too small, by up to about 0.3 eV in cubic III–V compounds, 0.5 in cubic II–VI ones and 0.9 in ZnO, so it can close a narrow gap that is really open. Real interfaces between families mix and dope each other, which is left out.", "definition": "A barrier is the step in energy that a carrier meets in passing from the first layer into the second, as the mean of the superlattice's two interfaces. For electrons it is the second layer's conduction edge less the first's, and for holes the first layer's valence edge less the second's.", "barriers_eV": {"HSE06": {"electrons": -0.502, "holes": -3.242}, "HSE06 with spin–orbit coupling": {"electrons": -0.502, "holes": -3.315}}, "alignment_as_calculated": "of type I, with both carriers in the second layer, though its smaller barrier is near enough to zero for the method's error to change the type", "first_layer": {"material": "MgS", "cell": "four atoms", "unstrained_a_by_Vegards_law_A": 5.647, "mean_strain_in_plane_percent": 0.05, "strain_along_growth_axis_percent": -0.14, "mean_tensile_stress_in_plane_GPa": -0.1, "mean_bond_lengths_A": {"Mg–S": 2.445}, "band_gap_eV": {"HSE06": 4.556, "HSE06 with spin–orbit coupling": 4.534}, "HSE06_valleys_above_conduction_edge_eV": {"Γ": [0.0], "X": [0.29, 0.29, 0.29], "Δ": [0.49, 0.49, 0.49], "L": [1.71, 1.71, 1.72, 1.72]}, "r2SCAN_splitting_of_top_two_valence_bands_eV": 0.008, "structure_before_relaxing": {"cell_A": [[3.995, 0.0, 0.0], [0.0, 5.65, 0.0], [0.0, 0.0, 3.992]], "symbols": ["Mg", "S", "Mg", "S"], "positions_A": [[0.0, 0.0, 0.998], [0.0, 1.412, 2.994], [1.998, 2.825, 2.994], [1.998, 4.238, 0.998]]}, "structure_after_relaxing": {"cell_A": [[3.995, 0.0, 0.0], [0.0, 5.65, 0.0], [0.0, 0.0, 3.988]], "symbols": ["Mg", "S", "Mg", "S"], "positions_A": [[-0.0, -0.001, 0.997], [0.0, 1.413, 2.991], [1.998, 2.824, 2.991], [1.998, 4.238, 0.997]]}}, "second_layer": {"material": "Ge", "cell": "four atoms", "unstrained_a_by_Vegards_law_A": 5.65, "mean_strain_in_plane_percent": 0.0, "strain_along_growth_axis_percent": -0.0, "mean_tensile_stress_in_plane_GPa": -0.1, "mean_bond_lengths_A": {"Ge–Ge": 2.447}, "band_gap_eV": {"HSE06": 0.812, "HSE06 with spin–orbit coupling": 0.716}, "HSE06_valleys_above_conduction_edge_eV": {"L": [-0.0, -0.0, 0.0, 0.0], "Γ": [0.09], "Δ": [0.24, 0.24, 0.24], "X": [0.44, 0.44, 0.44]}, "r2SCAN_splitting_of_top_two_valence_bands_eV": 0.0, "structure_before_relaxing": {"cell_A": [[3.995, 0.0, 0.0], [0.0, 5.65, 0.0], [0.0, 0.0, 3.995]], "symbols": ["Ge", "Ge", "Ge", "Ge"], "positions_A": [[0.0, 0.0, 0.999], [0.0, 1.412, 2.996], [1.998, 2.825, 2.996], [1.998, 4.238, 0.999]]}, "structure_after_relaxing": {"cell_A": [[3.995, 0.0, 0.0], [0.0, 5.65, 0.0], [0.0, 0.0, 3.995]], "symbols": ["Ge", "Ge", "Ge", "Ge"], "positions_A": [[0.0, 0.0, 0.999], [0.0, 1.412, 2.996], [1.998, 2.825, 2.996], [1.998, 4.238, 0.999]]}}, "superlattice_before_relaxing": {"cell_A": [[3.995, 0.0, 0.0], [0.0, 5.65, 0.0], [0.0, 0.0, 31.931]], "symbols": ["Mg", "S", "Mg", "S", "Mg", "S", "Mg", "S", "Mg", "S", "Mg", "S", "Mg", "S", "Mg", "S", "Ge", "Ge", "Ge", "Ge", "Ge", "Ge", "Ge", "Ge", "Ge", "Ge", "Ge", "Ge", "Ge", "Ge", "Ge", "Ge"], "positions_A": [[3.995, 5.649, 0.997], [3.995, 1.413, 2.991], [1.998, 2.824, 2.991], [1.998, 4.238, 0.997], [3.995, 5.649, 4.984], [3.995, 1.413, 6.978], [1.998, 2.824, 6.978], [1.998, 4.238, 4.984], [3.995, 5.649, 8.972], [3.995, 1.413, 10.966], [1.998, 2.824, 10.966], [1.998, 4.238, 8.972], [3.995, 5.649, 12.96], [3.995, 1.413, 14.953], [1.998, 2.824, 14.953], [1.998, 4.238, 12.96], [3.995, 0.0, 16.949], [3.995, 1.412, 18.947], [1.998, 2.825, 18.947], [1.998, 4.238, 16.949], [3.995, 0.0, 20.944], [3.995, 1.412, 22.942], [1.998, 2.825, 22.942], [1.998, 4.238, 20.944], [3.995, 0.0, 24.939], [3.995, 1.412, 26.937], [1.998, 2.825, 26.937], [1.998, 4.238, 24.939], [3.995, 0.0, 28.935], [3.995, 1.412, 30.932], [1.998, 2.825, 30.932], [1.998, 4.238, 28.935]]}, "superlattice_after_relaxing": {"cell_A": [[3.995, 0.0, 0.0], [0.0, 5.65, 0.0], [0.0, 0.0, 31.931]], "symbols": ["Mg", "S", "Mg", "S", "Mg", "S", "Mg", "S", "Mg", "S", "Mg", "S", "Mg", "S", "Mg", "S", "Ge", "Ge", "Ge", "Ge", "Ge", "Ge", "Ge", "Ge", "Ge", "Ge", "Ge", "Ge", "Ge", "Ge", "Ge", "Ge"], "positions_A": [[3.995, 5.481, 1.055], [3.995, 1.189, 3.078], [1.998, 2.575, 2.994], [1.998, 4.045, 1.009], [3.995, 5.412, 5.037], [3.995, 1.193, 7.007], [1.998, 2.597, 6.966], [1.998, 4.009, 4.975], [3.995, 5.422, 8.986], [3.995, 1.184, 10.976], [1.998, 2.587, 10.914], [1.998, 4.018, 8.945], [3.995, 5.4, 12.957], [3.995, 1.22, 14.943], [1.998, 2.656, 14.896], [1.998, 4.014, 12.873], [3.995, 0.091, 17.069], [3.995, 1.691, 18.931], [1.998, 3.103, 18.959], [1.998, 4.348, 16.864], [3.995, 0.247, 20.921], [3.995, 1.661, 22.922], [1.998, 3.072, 22.96], [1.998, 4.485, 20.966], [3.995, 0.247, 24.92], [3.995, 1.66, 26.913], [1.998, 3.072, 26.959], [1.998, 4.486, 24.957], [3.995, 0.278, 28.922], [3.995, 1.524, 31.018], [1.998, 2.916, 30.814], [1.998, 4.516, 28.95]]}, "run_times": ["r²SCAN+rVV10 relaxation of a strained layer in VASP, 2 runs (4 atoms): 58 to 65 s each on 16 vCPUs (Intel Xeon).", "r²SCAN and HSE06 levels of a strained layer in VASP, 2 runs (4 atoms): 86 to 246 s each on 16 vCPUs (AMD EPYC, Intel Xeon).", "r²SCAN levels of a strained layer, without and with spin–orbit coupling, in VASP, 2 runs (4 atoms): 33 to 62 s each on 16 vCPUs (Intel Xeon).", "r²SCAN relaxation of the superlattice in VASP (32 atoms): 748 s on 16 vCPUs (AMD EPYC)."]}